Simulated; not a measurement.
{"formula": "Sc3IrAl3Ge2", "space_group": "P-62m", "property": "electric field gradients and quadrupole couplings", "method": {"name": "r²SCAN", "program": "dft", "known_error": "These runs use's own PAW data, which differ from the ground state's."}, "notes": ["The gradients are for atoms at rest. Vzz is the tensor's principal value of largest size. A coupling is the size of eQVzz/h, for the isotope's tabulated quadrupole moment Q (Stone, IAEA, INDC(NDS)-0833, 2021).", "Spin–orbit coupling is left out, which can move the gradients at and beside Ir. In our tests it moved some heavy elements' by next to nothing, and Bi's in Bi₂Se₃ by over half."], "caution": "Some of these results are doubtful; see the notes after them.", "values": {"sites": {"Sc": {"Vzz_1e21_V_per_m2": -1.64, "asymmetry": 0.84, "isotope": "45Sc", "quadrupole_coupling_size_MHz": 8.71, "highest_NQR_line_MHz": 1.72}, "Ir": {"Vzz_1e21_V_per_m2": -1.5, "asymmetry": 0.0, "Vzz_axis": "along c", "isotope": "191Ir", "quadrupole_coupling_size_MHz": 29.5, "highest_NQR_line_MHz": 14.8}, "Al": {"Vzz_1e21_V_per_m2": -2.87, "asymmetry": 0.57, "isotope": "27Al", "quadrupole_coupling_size_MHz": 10.2, "highest_NQR_line_MHz": 2.88}, "Ge": {"Vzz_1e21_V_per_m2": -5.32, "asymmetry": 0.0, "isotope": "73Ge", "quadrupole_coupling_size_MHz": 25.2, "highest_NQR_line_MHz": 4.2}}}, "structure": {"cell": {"a": 6.665, "c": 4.074}, "sites": [["Sc", "3f", 0.4139, 0, 0], ["Ir", "1a", 0, 0, 0], ["Al", "3g", 0.7641, 0, 0.5], ["Ge", "2d", "1/3", "2/3", 0.5]], "relaxed_in": "r²SCAN", "starting_structure": "a calculated one from the Open Quantum Materials Database"}, "ground_state": {"method": "r²SCAN", "program": "dft", "energy_above_hull_meV_per_atom": 0, "magnetic_order": "none"}, "notes_on_the_results": {"notes": ["At Ir, a coarser mesh of k-points changes the gradient by 11%.", "By Löwdin's projections in the DFT code, Ir's d orbitals hold 8.15 electrons, and dxy + dx²−y² − (dxz + dyz)/2 − dz² is +0.09, with z along the axis of Vzz. These counts move charge from anions to cations, so they compare only between sites with like neighbours, and to about 0.03 electron. A positive imbalance makes Vzz more positive, but uneven p orbitals, which aren't counted, often outweigh it.", "The gradient at Ir is less sure than the known error says.", "At Sc, Al and Ge, a coarser mesh of k-points may change the gradient by up to a quarter, or by 0.04 × 10²¹ V/m² where it is small.", "Where the asymmetry is near 1, Vzz's sign and axis say little."]}, "run_times": {"this_property": ["r²SCAN single point with electric field gradients (9 atoms, 2,940 k-points): 36 s on 4 vCPUs (Intel Xeon).", "r²SCAN single point with electric field gradients on a coarser k-mesh as a check (9 atoms, 1,600 k-points): 55 s on 4 vCPUs (Intel Xeon).", "r²SCAN single point (9 atoms, 768 k-points): 24 s on 4 vCPUs (AMD EPYC).", "Together these used 7.7 vCPU-minutes."]}}